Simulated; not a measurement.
{"formula": "C5H11N13O7", "space_group": "P-1", "property": "band gap", "method": {"name": "HSE06, without phonons or spin–orbit coupling, but for the values that name the coupling", "program": "dft", "known_error": ""}, "notes": ["Coordinates of k are in the reciprocal axes of the conventional cell."], "structure": {"cell": {"a": 6.253, "b": 9.647, "c": 11.062, "alpha": 77.82, "beta": 76.99, "gamma": 88.97}, "sites": [["C", "2i", 0.1405, 0.0407, 0.1406], ["C", "2i", 0.1653, 0.8231, 0.2424], ["C", "2i", 0.2163, 0.6749, 0.2687], ["C", "2i", 0.3144, 0.4658, 0.2336], ["C", "2i", 0.3411, 0.3438, 0.4201], ["H", "2i", -0.0041, 0.1056, 0.3184], ["H", "2i", 0.1069, 0.2489, 0.073], ["H", "2i", 0.1174, 0.825, 0.5018], ["H", "2i", 0.1491, 0.7022, 0.6157], ["H", "2i", 0.2159, 0.1508, 0.9573], ["H", "2i", 0.2047, 0.6082, 0.0043], ["H", "2i", 0.2594, 0.8802, 0.0387], ["H", "2i", 0.294, 0.3739, 0.6005], ["H", "2i", 0.3923, 0.2075, 0.5766], ["H", "2i", 0.4642, 0.6493, 1.0017], ["H", "2i", 0.4641, 0.1702, 0.3367], ["O", "2i", 0.0837, 0.6084, 0.8536], ["O", "2i", 0.1345, 0.8046, 0.5891], ["O", "2i", 0.2032, 0.5224, 0.6857], ["O", "2i", 0.2436, 0.4063, 0.87], ["O", "2i", 0.3235, 0.1407, 0.7944], ["O", "2i", 0.379, 0.9153, 0.8542], ["O", "2i", 0.4557, 0.0166, 0.6542], ["N", "2i", 0.0701, 0.0291, 0.2665], ["N", "2i", 0.0852, 0.8936, 0.3302], ["N", "2i", 0.1483, 0.1544, 0.0501], ["N", "2i", 0.1772, 0.5117, 0.8047], ["N", "2i", 0.2021, 0.9097, 0.1239], ["N", "2i", 0.2178, 0.6011, 0.383], ["N", "2i", 0.2702, 0.5983, 0.1743], ["N", "2i", 0.2789, 0.4707, 0.3587], ["N", "2i", 0.3041, 0.6569, 0.0458], ["N", "2i", 0.3437, 0.3061, 0.5408], ["N", "2i", 0.3853, 0.0236, 0.7687], ["N", "2i", 0.3867, 0.3462, 0.2077], ["N", "2i", 0.4006, 0.2702, 0.328]], "relaxed_in": "r²SCAN+rVV10", "starting_structure": "a measured one from the Crystallography Open Database"}, "values": {"band_gap_eV": 3.53, "gap_type": "indirect, but nearly direct", "valence_top_at": "zone-boundary point k = (0, 0.5, 0)", "conduction_bottom_at": "Γ", "least_direct_gap_eV": 3.54, "least_direct_gap_at": "Γ", "band_gap_with_spin_orbit_eV": 3.53}, "ground_state": {"method": "r²SCAN+rVV10", "program": "dft", "energy_above_hull_meV_per_atom": 401, "band_gap_eV": 2.63, "magnetic_order": "none"}, "notes_on_the_results": {"notes": ["Spin–orbit coupling doesn't change the gap in r²SCAN on this structure, and so is taken not to change HSE06's.", "The remaining notes are on the crystal's structure and ground state.", "Its volume ends 5% smaller than in the measured structure from which it began. The calculation leaves out thermal and zero-point expansion."]}, "run_times": {"this_property": ["HSE06 single point with band energies (72 atoms, 16 k-points, bands at 4 k-points): 38 s on 32 vCPUs (AMD EPYC).", "r²SCAN single point, 2 runs (72 atoms): 18 s (16 k-points) and 50 s (60 k-points) on 16 vCPUs (Intel Xeon).", "r²SCAN single point with band energies, 2 runs (72 atoms, 16 k-points): 21 s (bands at 15 k-points) and 55 s (bands at 79 k-points) on 16 vCPUs (Intel Xeon).", "r²SCAN+SOC single point with band energies (72 atoms, 16 k-points, with a search for the band edges over many further k-points): 83 s on 16 vCPUs (Intel Xeon).", "Together these used 81 vCPU-minutes.", "Of these, the runs added for a study of the band edges with spin–orbit coupling (methods run: r²SCAN, r²SCAN+SOC) used 61 vCPU-minutes.", "A calculation may also rest on runs that weren't added for it."]}}